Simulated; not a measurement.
{"formula": "LaNbO4", "space_group": "C2/c", "property": "point defect", "of": {"defect": "La on Nb's site"}, "method": {"name": "DD-RSH-CAM supercell at one k-point, with the atoms held where r²SCAN left them after a search in PBEsol, and corrected for its size", "program": "VASP 6.6.1, with our DFT code for the band gap and the permittivities, and pydefect 0.10.1 for the correction", "known_error": "This sort of defect wasn't checked systematically, but donors' levels deeper than 0.1 eV were 0.4 eV from measured ones on average, and anion vacancies' 0.2 eV."}, "notes": ["Charges from +2 to −2 were calculated, in a supercell of 60 atoms whose images lie 10.3 Å apart. There, at one mean-value k-point, away from Γ, VASP relaxed 17 defect structures with PBEsol, and then, with r²SCAN, the best at each charge that the defect held. A relaxation stops, often at its first step in the second functional, once it is predicted to gain under 4 meV more in the first or 8 meV in the second, and that gain is counted. One that runs out of steps may have up to 50 meV left. The size correction (after Kumagai and Oba) uses a static permittivity of 14 to 41 by axis.", "VASP then ran DD-RSH-CAM on six of the defect's structures and on the perfect cell, with the atoms held. Those are the states that were stable in r²SCAN or might become so, and the hybrid hasn't tested any other charge. The valence-band top is the perfect cell's highest level, moved by r²SCAN's step from its k-point to the true top, and the gap of 6.6 eV is DD-RSH-CAM's by our DFT code. DD-RSH-CAM's share of exact exchange falls from 100% at short range to 23% at long range, which is the inverse of the crystal's electronic permittivity, and is half way between at 0.3 Å. Where a band edge is made of d levels whose shell isn't full, DD-RSH-CAM's gap can be far too wide: by 1 to 3 eV in the monoxides from MnO to NiO (Liu et al., 2020, J. Phys.: Condens. Matter 32, 015502). In our tests it is 0.7 eV too wide in TiO₂, whose shell is empty, and in LiCoO₂, whose cobalt has no moment, it is 6.5 eV where HSE06 gives 4.2.", "Where La has a partly filled d or f shell, its levels are less sure, since its structures and spins are r²SCAN's, and a hybrid too can misplace such a shell.", "This La has no valence electron left to give once the defect's charge is −2, so at +2 the further holes are on the host's atoms, some of which may have formed a new bond. Only the nearest neighbours are listed, so longer bonds may be left out.", "The remaining notes are on the crystal's structure and ground state.", "In a wide-gap oxide of Ti, V, Nb, Ta, Mo or W, the gap in r²SCAN is typically 0 to 15% below the measured edge of absorption, by our tests."], "caution": "Some of these results are doubtful; see the notes after them.", "values": {"host_band_gap_eV": 6.59, "stable_charges": null, "transition_levels": [{"charges": "+2/+1", "above_valence_band_eV": 1.82, "below_conduction_band_eV": 4.76}, {"charges": "+1/-1", "above_valence_band_eV": null, "below_conduction_band_eV": null}, {"charges": "-1/-2", "above_valence_band_eV": 2.08, "below_conduction_band_eV": 4.5}]}, "structure": {"cell": {"a": 7.401, "b": 11.563, "c": 5.241, "beta": 131.53}, "sites": [["La", "4e", 0, 0.1287, 0.25], ["Nb", "4e", 0, 0.6069, 0.25], ["O", "8f", 0.1497, 0.2949, 0.6602], ["O", "8f", 0.2386, 0.4665, 0.179]], "relaxed_in": "r²SCAN", "starting_structure": "a measured one from the Crystallography Open Database"}, "ground_state": {"method": "r²SCAN", "program": "our DFT code", "energy_above_hull_meV_per_atom": 0, "magnetic_order": "none"}, "notes_on_the_results": {"notes": ["At a charge of 0 it was run only without spin, between two states that have spin. So a lower state there may have been missed, and the level that skips it isn't settled.", "As the Fermi level rises through the gap, the defect's charge seems to go from +2 to +1, then −1, then −2. (+2/+1) lies 1.82 eV above the valence-band top and 4.76 eV below the conduction-band bottom. (+1/−1) isn't settled, and came out 1.96 eV above the valence-band top and 4.62 eV below the conduction-band bottom. It takes more than one electron at once, but there the charge 0 lies 0.06 eV higher, so near that a negative U isn't shown. (−1/−2) lies 2.08 eV above the valence-band top and 4.50 eV below the conduction-band bottom.", "Counting from the valence-band top, the study from r²SCAN's energies, in HSE06's gap of 5.4 eV, has (+2/−1) unsettled at 0.96 eV; (−1/−2) at 1.35 eV. That puts (−1/−2) 4.02 eV below HSE06's conduction-band bottom. That study's energy at a charge of −1 isn't plain r²SCAN's, whose self-interaction tends to spread a carrier. The trapped hole's energy is taken from its orbital, as calculated in the same structure without that carrier.", "At a charge of −2, it has 7 O at 2.29 to 2.79 Å, where Nb had 6 O at 1.85 to 2.60 Å. At a charge of −1, with one unpaired electron and 86% of the atoms' spin on two O, it has 6 O at 2.26 to 2.74 Å, where Nb had 6 O at 1.85 to 2.60 Å. At a charge of +1, with one unpaired electron and 77% of the atoms' spin on one O, it has 6 O at 2.24 to 2.63 Å, where Nb had 6 O at 1.85 to 2.60 Å, and one O atom has moved 2.3 Å off its site. At a charge of +2, it has 6 O at 2.21 to 2.47 Å, where Nb had 6 O at 1.85 to 2.60 Å, and one O atom has moved 2.1 Å off its site.", "At a charge of 0, DD-RSH-CAM leaves a force of 1.9 eV/Å, net of any in the perfect cell, on an atom of a localised state that misses being stable by 0.06 eV, so that state might gain up to some tenths of an eV by relaxing. With self-interaction taken out, the study in r²SCAN traps a hole 1.35 eV from the valence-band top, at a charge of −1. Methods can differ by half an eV or more on such a carrier, even on one structure."]}, "run_times": {"this_property": ["Our DFT code, r²SCAN DFPT permittivity and Born charges with their ground state (12 atoms, 60 k-points, further k-points of its own for the field's response): 8 s on 16 vCPUs (AMD EPYC).", "Our DFT code, RPA@r²SCAN dielectric matrix at one q-point with its ground state (12 atoms, 4 k-points, 700 empty bands, 150 eV screening cutoff): 11 s on 16 vCPUs (AMD EPYC).", "Our DFT code, DD-RSH-CAM single point (12 atoms, 32 k-points): 34 s on 16 vCPUs (AMD EPYC).", "Our DFT code, DD-RSH-CAM's screened stand-in single point with band energies (12 atoms, 32 k-points, bands at 6 k-points): 52 s on 16 vCPUs (AMD EPYC).", "Our DFT code, r²SCAN single point (12 atoms, 60 k-points): 9 s on 4 vCPUs (AMD EPYC).", "Our DFT code, HSE06 single point with band energies (12 atoms, 32 k-points, bands at 6 k-points): 83 s on 16 vCPUs (AMD EPYC).", "Our DFT code, r²SCAN single point with band energies (12 atoms, 128 k-points, bands at 4 k-points): 12 s on 4 vCPUs (AMD EPYC).", "Our DFT code, r²SCAN DFPT Γ-point phonons, permittivity and Born charges with their ground state (12 atoms, 60 k-points, further k-points of its own for the field's response): 13 s on 16 vCPUs (AMD EPYC).", "Our DFT code, r²SCAN DFPT Γ-point phonons with their ground state (12 atoms, 224 k-points): 48 s on 16 vCPUs (Intel Xeon).", "pydefect, finite-size charge corrections, 30 runs: 2 to 4 s each on 4 vCPUs, summing to 70 s.", "Its runs, timed or not, include those on the perfect crystal, and the semilocal search for the defect's structures."]}}